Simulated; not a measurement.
{"formula": "Sc8FeCu2", "space_group": "C2/m", "property": "magnetic moments under pressure", "method": {"name": "r²SCAN, from cells of slightly less and more volume with the shape and atoms relaxed, at 0 K", "program": "dft", "known_error": "In our tests of r²SCAN on three strongly magnetic metals, the net moment's fall with pressure was within 12% of the measured one in two of them, but three times too small in YFe₂, and in 29 crystals whose d ln m/d ln V was 1 or more, another meta-GGA found no magnetic order in half, and typically differed by a factor of two in the rest."}, "notes": ["The remaining notes are on the crystal's structure and ground state.", "r²SCAN puts the magnetic metals Cr, Fe and Co too low in energy beside many of their compounds, so one that has been made can seem unstable, most of all where that element is among its competing phases.", "r²SCAN can give a metal moments that are too large, or that the real one lacks, and can choose the wrong order."], "structure": {"cell": {"a": 15.728, "b": 4.756, "c": 6.217, "beta": 109.22}, "sites": [["Sc", "4i", 0.0944, 0, 0.4363], ["Sc", "4i", 0.1658, 0, 0.969], ["Sc", "4i", 0.3056, 0, 0.6973], ["Sc", "4i", 0.4699, 0, 0.2032], ["Fe", "2a", 0, 0, 0], ["Cu", "4i", 0.318, 0, 0.2963]], "relaxed_in": "r²SCAN", "starting_structure": "a calculated one from the Open Quantum Materials Database"}, "values": {"log_moment_slope_with_log_volume": 5.82, "hydrostatic_bulk_modulus_GPa": 70.5}, "ground_state": {"method": "r²SCAN", "program": "dft", "energy_above_hull_meV_per_atom": 26, "magnetic_order": "antiferromagnetic"}, "notes_on_the_results": {"notes": ["With 2% less and more volume (steps of 0.02 in ln V), and the shape and atoms relaxed, in the same magnetic order, the pressure changes by +1.46 and −1.36 GPa, which is a bulk modulus of 70.5 GPa. Each 1% of volume changes a by 0.37%, b by 0.31% and c by 0.32%, and the angles too.", "The integral of the spin density's size, which is 0.22 μB per atom, changes by −12.07% when squeezed and by +11.20% when stretched, so d ln m/d ln V is 5.82."]}, "run_times": {"this_property": ["r²SCAN relaxation in a fixed cell, 9 runs (22 atoms, 240 k-points, spin-polarised): from 3.9 min (1 step) to 9.8 min (4 steps) on 16 vCPUs (AMD EPYC), summing to 59 min."]}}